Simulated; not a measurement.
{"fragment": "SiH", "formula": "SiH", "face": "tetragonal WSi₂(112)", "about": "Part of a network of reactions for the thermal atomic layer deposition of WSi2 on itself. The slab was cut from the crystal at rev-vdW-DF2's lattice (a = 3.226, c = 7.858 Å), and is 8.4 Å thick, with its lowest 57% of atoms held and Si outermost. In rev-vdW-DF2 it had the lowest surface energy of 19 endings of 9 low-index faces that aren't polar, each in its smallest cell, at chemical potentials midway between those of the film's equilibria with its two neighbouring solids. In rev-vdW-DF2's tests of this slab with Cl, CO and an adatom, a finer k-mesh than the energies' moved an energy of adsorption by up to 0.005 eV (0.3%), a wider cell (where the site was the same) by 0.04 eV (2.4%), and more held layers by 0.09 eV (5.5%), where the percentages are of those energies' mean size. Its outer atoms shift off their symmetric places, in patterns that lie within 0.02 eV a cell of one another. The film is taken to be this form of the crystal, though it may grow in another, or be amorphous.", "method": "Plane-wave PAW DFT. rev-vdW-DF2 made the structures and vibrations, from starts that learned potentials proposed, and r²SCAN+rVV10, optB88-vdW and RPBE are single points on those structures. optB88-vdW is close kin to rev-vdW-DF2, so their agreement shows little, and RPBE has no dispersion, so it binds large fragments too weakly. A star marks what is adsorbed. Each fragment is alone in its cell on a clean face, where a film that grows is crowded and rough. Energies are electronic, with no zero-point energy unless they say so. The slab is W24Si60, with its lowest 48 atoms held, in a cell of 1.24 nm² by 25 Å, with a dipole correction. Its k-mesh is 2×2 shifted for structures and 3×3 for energies, which are extrapolated from a Gaussian smearing of 0.2 eV. Each energy had a search for lower electronic states. rev-vdW-DF2's also tested for a magnet, and the other methods have spin only where it found one. Free molecules and solids were relaxed in rev-vdW-DF2 too, in cells and meshes of their own, and each method has one cutoff for them and the slab. Atoms count as bonded within 1.22 times the sum of their covalent radii plus 0.1 Å, and hollows of different stacking aren't told apart. Wavenumbers are with the slab held still, so by the reduced mass the stretch of a bond to one of its atoms is too low, by up to about half where that atom is much the lighter.", "search": "The learned potential PET-MAD relaxed 32 starts, which were made by docking it at random sites. It then tried 16 changes to the lowest. Another learned potential relaxed 48 more starts. DFT relaxed 4 of the proposed structures. Its state came from none of those searches' starts, but from a second search or a saddle's descent.", "known_errors": ["Against 9 binding energies of H, O and small molecules on Ru, Rh and Ir, derived from measurements, the mean absolute error was 0.33 eV (29% of the mean size) in rev-vdW-DF2, 0.49 (43%) in r²SCAN+rVV10, 0.33 (29%) in optB88-vdW and 0.29 (25%) in RPBE. In rev-vdW-DF2, all of them were too strong. RPBE's error is mostly that of NH₃ and two alkanes, which it binds too weakly or not at all. In rev-vdW-DF2, 7 differences between them of over 0.2 eV (0.61 on average) were 25% off, and 100% had the right sign. So rev-vdW-DF2 missed our pass mark (0.2 eV and 25%, with differences under 50% off and 85% right in sign). Trends between faces are barely tested. No measured case had a halogen, a precursor or a large ligand, or was on Mo or a compound.", "A random 75 early fragments were searched again, about three times as hard and from another seed. In rev-vdW-DF2 that found a state over 0.1 eV lower (3% of a mean formation energy) in 6 of them, by at most 0.8 eV. The larger ones among them had had about 50 to 65 starts on PET-MAD, where later ones have 112."], "formation_energy_eV": {"reaction": "SiH4(g) → SiH* + 1.5 H2(g)", "rev-vdW-DF2": -0.31, "r²SCAN+rVV10": -0.36, "optB88-vdW": -0.22, "RPBE": 0.01, "range": "0.37 eV, 164% of their mean size (0.14 eV without RPBE)", "signs": "too near zero to tell"}, "in_rev-vdW-DF2": {"bonded": "Si to 2 Si and 1 W", "bonds_to_the_slab_Å": {"Si1–Si(s)": [2.29, 2.29], "Si1–W(s)": [2.54]}, "own_bonds_Å": {"Si1–H2": 1.5}, "bader_charge_e": 0.05, "bader_charges_e": {"Si1": 0.66, "H2": -0.6}, "work_function_eV": {"clean": 4.63, "with_it": 4.48}, "d_band_centre_of_the_bonded_atoms_when_clean_eV": -0.31, "largest_move_of_a_slab_atom_Å": 0.54, "wavenumbers_cm-1": "198 305 344 449 496 2113", "poses_and_their_eV_above_it_on_the_structures_mesh": [["Si to 2 Si and 1 W", 0.0], ["Si to 4 Si and 1 W", 0.02], ["Si to 4 Si and 1 W", 0.06]], "structure_Å": "Si1 0.00 0.00 1.05; H2 -0.61 -0.13 2.41; W(s) -0.02 -1.21 -1.18; Si(s) -1.00 1.40 -0.45; Si(s) 2.11 0.26 0.19"}, "run_times": ["a search for a fragment's poses with the learned potential PET-MAD (86 atoms): 137 s on 16 vCPUs (AMD EPYC).", "relaxations with a learned potential, and not DFT (86 atoms): 5 s on one shared H100.", "rev-vdW-DF2 relaxation of a slab, 5 runs (84 to 86 atoms): 26 to 110 s each on 16 vCPUs (AMD EPYC).", "rev-vdW-DF2 single point on a slab, with a search for lower electronic states, 4 runs (84 to 86 atoms): 16 to 272 s each on 16 vCPUs (AMD EPYC).", "r²SCAN+rVV10 single point on a slab, with a search for lower electronic states, 2 runs (84 to 86 atoms): 82 to 415 s each on 16 vCPUs (AMD EPYC, Intel Xeon).", "optB88-vdW single point on a slab, with a search for lower electronic states, 2 runs (84 to 86 atoms): 29 to 36 s each on 16 vCPUs (AMD EPYC).", "RPBE single point on a slab, with a search for lower electronic states, 2 runs (84 to 86 atoms): 19 to 30 s each on 16 vCPUs (AMD EPYC).", "rev-vdW-DF2 force constants of an adsorbate by finite differences in the DFT code (86 atoms): 202 s on 16 vCPUs (Intel Xeon)."]}